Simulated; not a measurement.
{"formula": "ZnMn4O8", "space_group": "R-3m", "property": "lattice thermal conductivity", "of": {"temperature_K": 600}, "method": {"name": "the phonons' Boltzmann equation with three-phonon, four-phonon and isotope scattering but none by spins, and wave-like tunnelling between branches, on forces from r²SCAN+U", "program": "The DFT code, phono3py 4.13 and FourPhonon 1.3, with our own scripts for the force constants", "known_error": "Our test against measurement left out runs that failed such a check."}, "notes": ["The crystal is taken as perfectly ordered, and any mixing of its elements on one kind of site, as in a solid solution, would usually lower the conductivity, and greatly if their masses differ widely.", "The forces are those of the antiferromagnetic state that was calculated, at 0 K. Heat that the spins carry is left out, and so is their scattering of phonons. That scattering would lower the lattice's part, above all where the spins are disordered. In our test at 300 K, MnF₂, MnO and MnTe, and NiO and Fe₂O₃ with a U, came out at 0.7 to 1.4 times their measured conductivities, but Cr₂O₃ at 3.4 times.", "An element's sites are numbered in the order in which the structure lists them.", "Wavevectors q are in the reciprocal axes of the conventional cell.", "The remaining notes are on the crystal's structure and ground state.", "In our tests on oxides, the gap in r²SCAN with a U missed measured ones by 0.5 eV on average, and was about as often too wide as too narrow.", "r²SCAN+U can choose the wrong magnetic order, or give one to a crystal that really has none."], "caution": "Some of these results are doubtful; see the notes after them.", "values": {"conductivity_W_per_m_K": null}, "structure": {"cell": {"a": 5.863, "c": 14.855}, "sites": [["Zn", "3a", 0, 0, 0], ["Mn", "3b", 0, 0, 0.5], ["Mn", "9d", 0.5, 0, 0.5], ["O", "6c", 0, 0, 0.2316], ["O", "18h", 0.1503, 0.8497, 0.098]], "relaxed_in": "r²SCAN+U (U = 1.7 eV on Mn)", "starting_structure": "a calculated one from the Alexandria database"}, "ground_state": {"method": "r²SCAN+U", "program": "dft", "energy_above_hull_meV_per_atom": 102, "magnetic_order": "antiferromagnetic", "kind_of_order_is_decided_in_this_method": false}, "notes_on_the_results": {"notes": ["The conductivity isn't settled, since the fitted force constants miss the harmonic forces by 6.0%, where the limit is 5%. That is a failure of the fit, which in a magnet or a metal can come of the electrons changing their state as the atoms move.", "The fitted force constants miss the cubic forces by 28.1%, where the limit is 25%. That is a failure of the fit, which in a magnet or a metal can come of the electrons changing their state as the atoms move. The solution itself came to 2.79 W/(m K), as a mean over directions. That and the figures below may be far off, and count as no values. The force constants were fitted to the forces in 46 randomly displaced supercells, without the long-range forces of Born charges, for which the crystal's gap in r²SCAN+U is too narrow.", "By direction, the solution came to 3.49 W/(m K) in the plane of a and b, and 1.39 along c.", "The heat capacity is 3.38 MJ/(m³ K). In displacements as large as classical thermal motion's, the cubic forces are 24% of the harmonic ones. The strongest bonds set that figure, which says little of a loosely held atom. Over all the modes, most of which carry little heat, the phonons' widths are on average 6.0% of their frequencies. Four-phonon collisions make 10% of the scattering of those that carry the heat.", "Half of the heat is carried by phonons below 89 cm⁻¹, and nine tenths below 327, in a spectrum that reaches 633. Half is carried by free paths of over 4.6 nm, in modes that hold 1.9% of the heat capacity. Half is carried by phonons that are faster than 3.2 km/s, and half by those that live longer than 1.3 ps. These medians follow whichever modes still carry the heat, so more scattering can raise them. Those figures are of the mean over directions. In the worst one, half of the heat is carried by modes that hold 0.33% of the heat capacity, and the carriers' velocities have a median component that way of 2.0 km/s, and their lifetimes a median of 2.9 ps. In the best, those are 1.3%, 2.6 km/s and 1.00 ps.", "By frequency, in steps of 50 cm⁻¹ from zero, the shares of the heat are 19, 34, 14, 13, 4, 3, 3, 1, 2 and 2%, with 4% above 500. By branch, counted from the lowest at each wavevector, the first 6 carry 17, 24, 19, 3, 3 and 9%, and the other 33 together 24%.", "These are the 8 modes with the largest shares of the heat on this mesh of 729 wavevectors, each with its number of equivalent wavevectors, its frequency, speed and lifetime, and their joint share: branch 3 at q = (1/9, 0, 0), ×6, 53 cm⁻¹, 6.8 km/s, 5.0 ps, 4.5%; branch 2 at q = (1/9, 0, 0), ×6, 32 cm⁻¹, 4.3 km/s, 12 ps, 4.2%; branch 3 at q = (0, 1/9, 1/3), ×6, 61 cm⁻¹, 6.4 km/s, 3.8 ps, 2.7%; branch 3 at q = (1/9, 0, 1/3), ×6, 61 cm⁻¹, 6.3 km/s, 3.8 ps, 2.6%; branch 1 at q = (0, 1/9, 1/3), ×6, 37 cm⁻¹, 3.9 km/s, 7.8 ps, 2.0%; branch 3 at q = (0, 0, 1/3), ×2, 40 cm⁻¹, 5.2 km/s, 9.6 ps, 1.8%; branch 2 at q = (1/9, 0, 1/3), ×6, 38 cm⁻¹, 3.5 km/s, 7.8 ps, 1.7%; branch 2 at q = (0, 1/9, 1/3), ×6, 38 cm⁻¹, 3.5 km/s, 7.9 ps, 1.6%. The modes nearest Γ also stand for the longer waves that the mesh misses, so their shares, and those of the lowest frequencies, depend on the mesh.", "It would be 9% higher without four-phonon scattering, the same with one isotope of each element, and 1% lower by relaxation times, which treat every collision as resisting the flow. Tunnelling between modes gives 23% of it, or 0.65 W/(m K), which is left out of the shares of the heat above. Our own correction for the longest sound waves, which phono3py's mesh samples poorly, gives 8% of the conductivity. In grains of 100 nm, whose walls scatter every phonon, it is 2.56 W/(m K), or 92% as much. That includes 0.65 W/(m K) of tunnelling, which was calculated again with the walls' scattering added to the modes' widths. Of the heat in those grains, tunnelling aside, half is carried below 102 cm⁻¹ and nine tenths below 355, and the lowest three branches carry 56%. With tunnelling, the conductivity within such a grain is 3.23 W/(m K) along a, 3.23 along b and 1.21 along c. Tunnelling isn't calculated again for the mean values without four-phonon scattering and with one isotope of each element, but is held at 0.65 W/(m K).", "By the fitted force constants, the lowest optical mode at Γ is 109 cm⁻¹, moving the atoms mostly along c, with 95% of its kinetic energy on Mn (82% on Mn1 and 12% on Mn2); and the lowest mode of the waves that double the cell, at q = (0, 1/2, 1), is 42 cm⁻¹, with 52% of its kinetic energy on Mn (45% on Mn1), 35% on Zn and 13% on O (12% on O2). A mode can be low because its atoms are heavy, so these shares needn't show which atom is held most loosely.", "At 600 K its phonons are strongly damped. Heat then also shifts their frequencies, which is left out, and can change the value by a third or more.", "A separate calculation of its harmonic spectrum, by frozen waves, found no imaginary mode at its own wavevectors.", "The remaining notes are on the crystal's structure and ground state.", "Learned potentials relaxed some other structures of this formula and put them higher, and DFT didn't calculate them, so one may still be lower.", "The magnetic order is undecided, since the lowest states are too close to rank with confidence.", "The gap depends on the order: in r²SCAN+U and on the same k-points, another state, with a net moment of 4.0 μB per formula unit, has no gap."]}, "run_times": {"this_property": ["Drawing of randomly displaced supercells: 2 s on 4 vCPUs (AMD EPYC).", "r²SCAN+U single point, 50 runs (spin-polarised): from 83 s (78 atoms, 3×3×3 k-mesh) to 27 min (130 atoms, 48 k-points) on 16 vCPUs, summing to 4.8 h.", "phono3py and FourPhonon, phonon Boltzmann transport with three-phonon scattering and randomly sampled four-phonon processes, after a fit of force constants to given forces (13 atoms, 729 three-phonon q-points): 4.6 min on 16 vCPUs (Intel Xeon).", "Together these used 79 vCPU-hours."]}}